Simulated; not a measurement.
{"formula": "LiYPtGe2", "space_group": "I-4m2", "property": "plasma frequency and Fermi velocity", "method": {"name": "r²SCAN", "program": "The DFT code and BoltzTraP2 26.3.1", "known_error": "In our tests on 28 metals, its plasma frequencies missed the measured ones by 13% in the median and were mostly too high, most of all in the magnets Fe and FeSn, at 1.7 and 2.6 times the measured."}, "notes": ["BoltzTraP2 interpolated the bands from 210 irreducible k-points. The sums over the Fermi surface are at 300 K, without spin–orbit coupling. The plasma frequency is Drude's, unscreened. All electrons are taken to have one mean free path λ, which isn't calculated. Correlations that make electrons heavier are left out."], "values": {"plasma_frequency_eV": 4.43, "rms_fermi_velocity_1e5_m_per_s": 6.79, "resistivity_times_mean_free_path_1e-16_ohm_m2": 17.7, "lowest_plasma_frequency_eV": 4.36, "highest_plasma_frequency_eV": 4.55, "resistivity_times_mean_free_path_along_best_axis_1e-16_ohm_m2": 15.4, "resistivity_times_mean_free_path_along_worst_axis_1e-16_ohm_m2": 19.1}, "structure": {"cell": {"a": 4.057, "c": 10.725}, "sites": [["Li", "2a", 0, 0, 0], ["Y", "2c", 0, 0.5, 0.25], ["Pt", "2b", 0, 0, 0.5], ["Ge", "4f", 0, 0.5, 0.6363]], "relaxed_in": "r²SCAN", "starting_structure": "a calculated one from the Alexandria database"}, "ground_state": {"method": "r²SCAN", "program": "dft", "energy_above_hull_meV_per_atom": 0, "magnetic_order": "none"}, "notes_on_the_results": {"notes": ["The plasma frequency is 4.36 eV in the ab plane and 4.55 along c, with a root mean square of 4.43. On their own k-mesh, these sums have 0.29 states per eV and atom at the Fermi level.", "The resistivity times λ is 19.1 × 10⁻¹⁶ Ω m² in the ab plane and 15.4 along c, with a harmonic mean of 17.7."]}, "run_times": {"this_property": ["r²SCAN single point with band energies, 3 runs (5 atoms, 512 k-points): from 12 s (bands at 89 k-points) to 52 s (bands at 320 k-points) on 4 vCPUs (Intel Xeon), summing to 82 s.", "BoltzTraP2, band interpolation and Boltzmann transport, 2 runs (5 atoms, 3 bands): 8 s (89 irreducible k-points) and 12 s (210 irreducible k-points) on 4 vCPUs (Intel Xeon).", "Together these used 6.8 vCPU-minutes."]}}